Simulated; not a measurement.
{"title": "He dissolved in β-Ta, between its sites and at its vacancies", "series": ["He in elemental metals, at vacancies", "He in elemental metals, between the sites", "Light impurities in β-Ta, at vacancies", "Light impurities in β-Ta, between the sites"], "method": "Plane-wave PAW DFT in VASP 6.6.1, in a neutral periodic cell of the ideal crystal, of fixed size, with no spin–orbit coupling. The supercells have no spin, though PBEsol tested the guest's main structures for a moment. The learned potentials PET-MAD-S 1.6 and PET-OMAD-S 1.0 proposed structures and shaped the optimiser's steps, and give none of the values. r²SCAN relaxed them with quicker settings: a coarse 2×2×2 k-mesh, a smearing of 0.2 eV, a cutoff of 400 eV, and softer PAW datasets, some with fewer semicore shells. Those also gave the guest's force constants, by central differences with the host held still. Its final energies are single points at 500 eV, with the recommended or harder datasets, on a 4×4×4 mesh in the coarse mesh's density (Harris's energy), extrapolated from a smearing of 0.1 eV to none. For those each structure was given any symmetry that it had within 0.1 Å, and stretched to those datasets' lattice, which was relaxed at 800 eV. r²SCAN+rVV10, PBEsol and RPBE gave single points at those structures on the coarse mesh, stretched to each one's own lattice (for r²SCAN+rVV10 only to first order, by the pressure), and take r²SCAN's correction for the mesh and its force constants. Each relaxed its own gases and elements.", "search": "Each potential relaxed the guest from starts all over the crystal and within 2.8 Å of each vacancy, and shook the lowest forms. r²SCAN screened the unlike low ones by single points, and relaxed the likeliest. A lower form can be missed, and the guest meets no other defect or guest. Twenty random cases were searched again, harder and from another seed but with the same potentials. They gave no lower interstitial, and one trap that was 0.04 eV lower. ", "definitions": "A solution energy is that of putting one guest atom in the crystal, in the lowest form found, and is positive where that costs energy. It's static unless it has the zero-point energies, of the guest and the gas alone. At a vacancy the guest may take the empty site or lie beside it, and the removed atom joins the host. A binding energy is that gained when an interstitial guest meets a vacancy that is already there. A solubility is the guests per host atom in equilibrium with 1 bar of each named gas, for an ideal gas and guests that don't meet. Above about −2 it only says how far the guest's activity must fall for the solution to be dilute, and any compound that the guest forms with the host would cap it. Values at a temperature count the guest's own harmonic vibrations and its equivalent places, but not the host's vibrations, expansion, melting or changes of phase, which can be worth a decade or two. A relaxation volume is the defect's swelling of the crystal at a fixed shape: the rise in the cell's pressure times its volume, over the bulk modulus for an even scaling of the perfect crystal. A free crystal's can differ much where the crystal is anisotropic or its atoms shift under pressure, and a small one even in sign. The strain energy is roughly what the even swelling would release, and hasn't been taken off.", "known_errors": "The main method was set against measurements of helium in metals, few of which are the metals of chips: 3 vacancies' binding or dissociation energies were off by 18% on average (0.52 eV, at worst 0.86, and 3 too high), and their changes between hosts by 21%, with the right sign in 3 of the 3 large ones. That had too few cases for a verdict. Any other quantity here is unchecked. In tests, a still finer mesh moved solution and binding energies by up to 0.07 eV (6%) in eight cases, harder datasets at 600 eV by up to 0.04 eV (1%) in six, and a self-consistent density moved five solution energies by up to 0.03 eV (1%). Seventeen metals' vacancies were within 3% of a second program's. The fine mesh's own correction can be 0.6 eV (20 to 60%), so the other methods, which borrow it, aren't wholly independent. The cell's size wasn't tested. Relaxation volumes come from the coarse mesh, and were up to 12% off for five interstitials, and probably about 20% for copper's vacancy, though one doubtful test gave 50%.", "host": {"name": "β-Ta", "structure": "σ type (the β phase)", "space_group": "P4_2/mnm (136)", "r²SCAN lattice constants, Å": [10.221, 10.221, 5.308], "r²SCAN bulk modulus, under a uniform stretch with no relaxation, GPa": 206, "supercell": "120 sites, about 14 Å or more from their images"}, "forms": {"as an interstitial": {"solution energy, eV": {"from He gas": {"static": {"r²SCAN": 3.15, "r²SCAN+rVV10": 3.14, "PBEsol": 3.01, "RPBE": 3.35}, "with zero-point energies": {"r²SCAN": 3.24, "r²SCAN+rVV10": 3.22, "PBEsol": 3.08, "RPBE": 3.42}}}, "agreement": "r²SCAN, r²SCAN+rVV10, PBEsol and RPBE put the static solution energy from He gas from 3.01 to 3.35 eV, a spread of 11% of r²SCAN's value.", "log₁₀ of the solubility in this form": {"under He": {"100 °C": {"r²SCAN": -49.6, "r²SCAN+rVV10": -49.4, "PBEsol": -47.6, "RPBE": -52.2}, "400 °C": {"r²SCAN": -30.3, "r²SCAN+rVV10": -30.2, "PBEsol": -29.3, "RPBE": -31.8}, "800 °C": {"r²SCAN": -21.4, "r²SCAN+rVV10": -21.3, "PBEsol": -20.7, "RPBE": -22.3}}}, "r²SCAN's lowest form": {"form": "The guest lies 1.79 Å from the nearest site, which is one of Ta.", "guest's nearest atoms' distances, Å": {"Ta": [1.97, 1.97, 2.16, 2.29]}, "guest's Bader charge, e": -0.2, "guest's Bader volume, Å³": 4.2, "quanta of the guest's vibrations, meV": [41, 55, 79], "relaxation volume, Å³": 5.4, "strain energy of the fixed cell, eV": 0.01, "atoms around the guest (x y z from it, Å)": "Ta -0.70 -1.65 -0.81; Ta 1.65 0.70 -0.81; Ta 0.44 -0.44 2.07; Ta -1.55 1.55 0.65; Ta -1.47 1.47 -2.06; Ta -2.25 -1.12 1.93; Ta 1.12 2.25 1.93; Ta 2.31 -2.31 0.61; Ta 0.43 -0.43 -3.40"}, "other low forms": [{"static energy over that form, eV": {"r²SCAN": 0.01, "r²SCAN+rVV10": 0.01, "PBEsol": -0.02, "RPBE": -0.01}, "in r²SCAN": {"form": "The guest lies 1.83 Å from the nearest site, which is one of Ta.", "guest's nearest atoms' distances, Å": {"Ta": [1.99, 1.99, 2.26, 2.26]}, "guest's Bader charge, e": -0.2, "guest's Bader volume, Å³": 4.3, "quanta of the guest's vibrations, meV": [36, 39, 75], "relaxation volume, Å³": 5.2, "strain energy of the fixed cell, eV": 0.01, "atoms around the guest (x y z from it, Å)": "Ta -1.95 -0.40 0.00; Ta 0.40 1.95 0.00; Ta 1.26 -1.26 -1.38; Ta 1.26 -1.26 1.38; Ta -0.72 0.72 -2.72; Ta -0.72 0.72 2.72; Ta -1.07 -3.08 0.00; Ta 3.08 1.07 0.00"}}, {"static energy over that form, eV": {"r²SCAN": 0.26, "r²SCAN+rVV10": 0.25, "PBEsol": 0.23, "RPBE": 0.23}, "in r²SCAN": {"form": "The guest lies 1.88 Å from the nearest site, which is one of Ta.", "guest's nearest atoms' distances, Å": {"Ta": [2.06, 2.06, 2.06, 2.11]}, "guest's Bader charge, e": -0.2, "guest's Bader volume, Å³": 4.0, "quanta of the guest's vibrations, meV": [42, 51, 59], "relaxation volume, Å³": 5.1, "strain energy of the fixed cell, eV": 0.01, "atoms around the guest (x y z from it, Å)": "Ta -1.36 -0.65 -1.40; Ta -1.36 -0.65 1.40; Ta 1.05 1.77 0.00; Ta 1.79 -1.12 0.00; Ta -1.75 2.37 0.00; Ta 1.36 0.04 -2.69; Ta 1.36 0.04 2.69; Ta -0.39 -3.12 0.00; Ta -0.61 2.01 -2.65; Ta -0.61 2.01 2.65"}}]}, "at a vacancy": {"site": "Ta has 5 kinds of site, and its lowest vacancy found is on the Wyckoff site 8i with or without the guest.", "lone vacancy's formation energy, eV": {"r²SCAN": 3.2, "r²SCAN+rVV10": 3.3, "PBEsol": 3.07, "RPBE": 2.98}, "solution energy, with the making of the vacancy, eV": {"from He gas": {"static": {"r²SCAN": 4.88, "r²SCAN+rVV10": 4.95, "PBEsol": 4.66, "RPBE": 4.79}, "with zero-point energies": {"r²SCAN": 4.94, "r²SCAN+rVV10": 5.02, "PBEsol": 4.73, "RPBE": 4.85}}}, "binding energy, eV": {"static": {"r²SCAN": 1.47, "r²SCAN+rVV10": 1.48, "PBEsol": 1.41, "RPBE": 1.54}, "with zero-point energies": {"r²SCAN": 1.5, "r²SCAN+rVV10": 1.5, "PBEsol": 1.42, "RPBE": 1.55}}, "agreement": "r²SCAN, r²SCAN+rVV10, PBEsol and RPBE put the static binding energy from 1.41 to 1.54 eV, a spread of 9% of r²SCAN's value.", "log₁₀ of the vacancies per host atom that would trap half of the guests": {"100 °C": {"r²SCAN": -20.5, "r²SCAN+rVV10": -20.5, "PBEsol": -19.6, "RPBE": -21.3}, "400 °C": {"r²SCAN": -11.5, "r²SCAN+rVV10": -11.5, "PBEsol": -11.0, "RPBE": -12.0}, "800 °C": {"r²SCAN": -7.3, "r²SCAN+rVV10": -7.4, "PBEsol": -7.1, "RPBE": -7.6}}, "log₁₀ of the solubility in this form, with vacancies in equilibrium": {"under He": {"100 °C": {"r²SCAN": -72.6, "r²SCAN+rVV10": -73.7, "PBEsol": -69.8, "RPBE": -71.4}, "400 °C": {"r²SCAN": -43.1, "r²SCAN+rVV10": -43.6, "PBEsol": -41.5, "RPBE": -42.4}, "800 °C": {"r²SCAN": -29.3, "r²SCAN+rVV10": -29.7, "PBEsol": -28.3, "RPBE": -28.9}}}, "in r²SCAN": {"form": "The guest lies 0.84 Å from the nearest site, which is one of Ta. Site with no atom of its own within 0.7 Å: Ta (0.8 Å from the guest).", "guest's nearest atoms' distances, Å": {"Ta": [2.01, 2.51]}, "guest's Bader charge, e": -0.12, "guest's Bader volume, Å³": 5.6, "quanta of the guest's vibrations, meV": [31, 37, 62], "relaxation volume, Å³": -5.2, "strain energy of the fixed cell, eV": 0.01, "atoms around the guest (x y z from it, Å)": "Ta -0.55 1.93 0.00; Ta 2.13 1.33 0.00; Ta 0.40 0.23 2.70; Ta 0.40 0.23 -2.70; Ta -2.63 -0.17 1.30; Ta -2.63 -0.17 -1.30; Ta -1.85 -2.67 0.00; Ta 0.75 -3.25 0.00; Ta 2.71 -1.58 1.31; Ta 2.71 -1.58 -1.31"}}}, "run_times": ["a perfect crystal, relaxed in r²SCAN in VASP, 3 runs (1 to 30 atoms): 60 to 4,807 s each on 32 vCPUs (AMD EPYC).", "a perfect crystal, relaxed in PBEsol in VASP, 2 runs (1 to 30 atoms): 65 to 2,966 s each on 32 vCPUs (AMD EPYC, Intel Xeon).", "a perfect crystal, relaxed in RPBE in VASP, 2 runs (1 to 30 atoms): 53 to 4,966 s each on 32 vCPUs (AMD EPYC, Intel Xeon).", "a perfect crystal, relaxed in r²SCAN+rVV10 in VASP, 2 runs (1 to 30 atoms): 73 to 3,848 s each on 32 vCPUs (AMD EPYC).", "a reference gas, relaxed in r²SCAN in VASP, with its vibrations (1 atoms): 48 s on 16 vCPUs (AMD EPYC).", "a reference gas, relaxed in PBEsol in VASP, with its vibrations (1 atoms): 33 s on 16 vCPUs (AMD EPYC).", "a reference gas, relaxed in RPBE in VASP, with its vibrations (1 atoms): 43 s on 16 vCPUs (AMD EPYC).", "a reference gas, relaxed in r²SCAN+rVV10 in VASP, with its vibrations (1 atoms): 65 s on 16 vCPUs (AMD EPYC).", "single points in r²SCAN and r²SCAN+rVV10 in VASP, with Bader charges by critic2, and r²SCAN's levels on the fine mesh, 12 runs (119 to 121 atoms): 4,910 to 15,331 s each on 32 vCPUs (AMD EPYC, Intel Xeon).", "a PBEsol single point in VASP, on the coarse mesh, 12 runs (119 to 121 atoms): 1,185 to 1,960 s each on 16 vCPUs (AMD EPYC, Intel Xeon).", "a RPBE single point in VASP, on the coarse mesh, 12 runs (119 to 121 atoms): 1,319 to 2,270 s each on 16 vCPUs (AMD EPYC, Intel Xeon).", "a search for forms and paths with the learned potential PET-MAD-S 1.6, which only proposes structures (121 atoms): 1,481 s on 8 vCPUs (AMD EPYC).", "a search for forms and paths with the learned potential PET-OMAD-S 1.0, which only proposes structures (121 atoms): 961 s on 8 vCPUs (AMD EPYC).", "the choice of the next runs, with any further paths from the learned potential PET-MAD-S 1.6, 9 runs: 3 to 67 s each on 4 vCPUs (AMD EPYC, Intel Xeon).", "a r²SCAN single point in VASP, to screen a proposed structure, 75 runs (119 to 121 atoms): 1,058 to 5,795 s each on 16 vCPUs (AMD EPYC, Intel Xeon).", "a r²SCAN relaxation in VASP, with the guest's force constants, 11 runs (120 to 121 atoms): 4,212 to 12,544 s each on 32 vCPUs (AMD EPYC, Intel Xeon).", "a r²SCAN search for a saddle in VASP, with the guest's force constants and a descent to its ends, 8 runs (121 atoms): 7,754 to 15,269 s each on 32 vCPUs (AMD EPYC, Intel Xeon).", "PBEsol single points in VASP, with and without spin, 3 runs (120 to 121 atoms): 3,692 to 4,024 s each on 16 vCPUs (AMD EPYC).", "a search for single sites' forms with the learned potential PET-MAD-S 1.6, which only proposes structures (119 atoms): 1,420 s on 4 vCPUs (AMD EPYC).", "a search for single sites' forms with the learned potential PET-OMat-S 1.0, which only proposes structures (119 atoms): 773 s on 4 vCPUs (AMD EPYC).", "a r²SCAN relaxation in VASP, 4 runs (119 atoms): 1,493 to 4,038 s each on 32 vCPUs (AMD EPYC, Intel Xeon).", "a search for the guest's forms at a vacancy with the learned potential PET-MAD-S 1.6, which only proposes structures (120 atoms): 1,386 s on 8 vCPUs (AMD EPYC).", "a search for the guest's forms at a vacancy with the learned potential PET-OMAD-S 1.0, which only proposes structures (120 atoms): 474 s on 8 vCPUs (AMD EPYC)."]}